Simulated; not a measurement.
{"formula": "C2H10N2O6P2Zn2", "space_group": "P2_1/c", "property": "point defect", "of": {"defect": "S on O's site", "site": ["O", "4e", 0.0101, 0.6658, 0.4998]}, "method": {"name": "HSE06 supercell at one k-point, with the atoms held where r²SCAN+rVV10 left them after a search in PBEsol, and corrected for its size", "program": "VASP 6.6.1, with our DFT code for the band gap and the permittivities, and pydefect 0.10.1 for the correction", "known_error": "This sort of defect wasn't checked systematically, but donors' levels deeper than 0.1 eV were 0.3 eV from measured ones on average, and anion vacancies' 0.5 eV; it binds localised holes less deeply than our study in r²SCAN, by up to 2 eV in the widest gaps."}, "notes": ["Charges from +2 to −2 were calculated, in a supercell of 96 atoms whose images lie 8.5 Å apart. There, at one mean-value k-point, away from Γ, VASP relaxed 19 defect structures with PBEsol, and then, with r²SCAN+rVV10, the best at each charge that the defect held. A relaxation stops, often at its first step in the second functional, once it is predicted to gain under 4 meV more in the first or 8 meV in the second, and that gain is counted. One that runs out of steps may have up to 50 meV left. The size correction (after Kumagai and Oba) uses a static permittivity of 4.1 to 5.3 by axis. Of three sites it is on the one that is lowest at a charge of 0, by 0.03 and 0.07 eV in PBEsol. Its other charges were started only there, and on another site its levels may differ.", "An electron that might trap itself beside it wasn't sought.", "The remaining notes are on the crystal's structure and ground state.", "The gap in r²SCAN+rVV10 is typically 20 to 30% too narrow, by our tests."], "caution": "Some of these results are doubtful; see the notes after them.", "structure": {"cell": {"a": 5.862, "b": 10.889, "c": 8.49, "beta": 118.88}, "sites": [["N", "4e", 0.1849, 0.1095, 0.4292], ["H", "4e", 0.0888, 0.1873, 0.4328], ["H", "4e", 0.1505, -0.0002, 0.7054], ["H", "4e", 0.141, 0.5818, 0.9278], ["H", "4e", 0.3524, 0.1076, 0.5506], ["H", "4e", 0.3836, 0.6423, 0.463], ["Zn", "4e", 0.276, 0.1203, 0.2317], ["C", "4e", 0.0305, 0.0005, 0.4224], ["P", "4e", 0.3071, 0.6541, 0.5958], ["O", "4e", 0.0101, 0.6658, 0.4998], ["O", "4e", 0.4042, 0.5404, 0.7151], ["O", "4e", 0.433, 0.7304, 0.2047]], "relaxed_in": "r²SCAN+rVV10", "starting_structure": "a measured one from the Crystallography Open Database"}, "values": {"stable_charges": null, "transition_levels": null}, "ground_state": {"method": "r²SCAN+rVV10", "program": "our DFT code", "energy_above_hull_meV_per_atom": 76, "magnetic_order": "none"}, "notes_on_the_results": {"notes": ["VASP then ran HSE06 on five of the defect's structures and on the perfect cell, with the atoms held. Those are the states that were stable in r²SCAN or might become so, and the hybrid hasn't tested any other charge. The valence-band top is the perfect cell's highest level, moved by r²SCAN's step from its k-point to the true top, and the gap of 7.1 eV is HSE06's by our DFT code.", "Its levels in HSE06 aren't settled, since the study in r²SCAN, with self-interaction taken out, traps a hole on it, and the hybrid binds it less than that study does, and by under 0.6 eV if at all, on a structure from that study.", "Counting from the valence-band top, the study from r²SCAN+rVV10's energies, in the same gap, has (+1/0) at 1.13 eV; (0/−2) at 5.38 eV. That study's energy at a charge of +1 isn't plain r²SCAN's, whose self-interaction tends to spread a carrier. The trapped hole's energy is taken from its orbital, as calculated in the same structure without that carrier.", "These further numbers aren't settled. By HSE06's own states, at +1, 0, −1 and −2, (+1/0) lies 0.48 eV above the valence-band top, and (0/−2) lies 1.55 eV below the conduction-band bottom."]}, "run_times": {"this_property": ["Our DFT code, r²SCAN single point, 2 runs (48 atoms): 8 s (24 k-points) and 17 s (80 k-points) on 16 vCPUs (AMD EPYC).", "Our DFT code, r²SCAN single point with band energies, 2 runs (48 atoms, 24 k-points): 10 s (bands at 17 k-points) and 23 s (bands at 79 k-points) on 16 vCPUs (AMD EPYC).", "Our DFT code, HSE06 single point with band energies (48 atoms, 12 k-points, bands at 2 k-points): 3.9 min on 16 vCPUs (Intel Xeon).", "Our DFT code, r²SCAN single point with band energies (48 atoms, 40 k-points, bands at 4 k-points): 18 s on 16 vCPUs (Intel Xeon).", "Our DFT code, r²SCAN DFPT Γ-point phonons, permittivity and Born charges with their ground state (48 atoms, 24 k-points, further k-points of its own for the field's response): 2.9 min on 16 vCPUs (Intel Xeon).", "pydefect, finite-size charge corrections, 37 runs: 2 to 9 s each on 4 vCPUs, summing to 2.5 min.", "Its runs, timed or not, include those on the perfect crystal, and the semilocal search for the defect's structures."]}}